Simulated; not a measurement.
{"formula": "InSnVBr6", "space_group": "P312", "property": "Mössbauer parameters", "of": {"nucleus": "119Sn"}, "method": {"name": "r²SCAN+rVV10", "program": "dft", "known_error": "In our tests its isomer shifts missed 27 measured ones by 0.12 mm/s on average, and its splittings were typically a quarter off, and too large for tin(II)."}, "notes": ["The parameters are for atoms at rest. Velocities are for the γ ray of 23.87 keV. They are calculated without the U, on the structure and in the magnetic order that r²SCAN+U+rVV10 gave. The splitting has the sign of eQVzz, for the excited level's tabulated quadrupole moment Q of −132 mb (Stone, IAEA, INDC(NDS)-0833, 2021).", "The hyperfine field rests on the calculated magnetic order, leaves out its orbital and dipolar parts, and isn't given as a value. At Sb in Pd₂MnSb it was 15% too large (Phys. Rev. C 13, OSTI 7362589).", "The isomer shift is against CaSnO₃ or SnO₂, from the density at the nucleus by a straight line that is fitted to the measured shifts of 27 sites. How well it ranks similar crystals hasn't been tested.", "Spin–orbit coupling is left out, which can move the gradients at and beside In and Sn. In our tests it moved some heavy elements' by next to nothing, and Bi's in Bi₂Se₃ by over half.", "The gradients are those of the magnetic state, whose order, uneven filling of the orbitals or slight distortion can give a site a gradient or an asymmetry that the structure's symmetry forbids.", "The remaining notes are on the crystal's structure and ground state.", "In our tests on five chlorides and bromides, the gap in r²SCAN with a U was up to 1.5 eV too narrow.", "r²SCAN+U+rVV10 can choose the wrong magnetic order, or give one to a crystal that really has none."], "caution": "The crystal's structure or ground state is in some doubt; see the notes after the results.", "structure": {"cell": {"a": 7.031, "c": 6.79}, "sites": [["In", "1a", 0, 0, 0], ["Sn", "1d", "1/3", "2/3", 0.5], ["V", "1f", "2/3", "1/3", 0.5], ["Br", "6l", 0.3747, 0.0225, 0.7258]], "relaxed_in": "r²SCAN+U+rVV10 (U = 1 eV on V)", "starting_structure": "a calculated one from the Alexandria database"}, "values": {"sites": {"Sn": {"isomer_shift_mm_per_s": 3.48, "quadrupole_splitting_mm_per_s": -0.16, "Vzz_1e21_V_per_m2": 1.94, "asymmetry": 0.01, "Vzz_axis": "along c", "contact_hyperfine_field_T": null}}}, "ground_state": {"method": "r²SCAN+U+rVV10", "program": "dft", "energy_above_hull_meV_per_atom": 118, "magnetic_order": "antiferromagnetic"}, "notes_on_the_results": {"notes": ["At Sn the calculation gives a contact hyperfine field of size 308.8 T.", "By Löwdin's projections, Sn's valence shell holds 1.76 s and 1.61 p electrons, of which the p orbital along the axis of Vzz holds 0.52 electrons, and the two across it 0.55 each on average. These counts move charge from anions to cations, so they compare only between sites with like neighbours, and to about 0.03 electron. In our tests an imbalance of under 0.2 electron followed the gradient poorly. In a few test crystals an s electron was worth about +3.6 mm/s of shift, and a p electron −0.4.", "The remaining notes are on the crystal's structure and ground state.", "The electrons with a U may settle in several states, and this is the lowest that a search found in this cell."]}, "run_times": {"this_property": ["r²SCAN+rVV10 single point, 3 runs (18 atoms, spin-polarised): from 73 s (16 k-points) to 2.8 min (75 k-points) on 16 vCPUs (Intel Xeon), summing to 5.9 min.", "r²SCAN+rVV10 single point with electric field gradients (18 atoms, 75 k-points, spin-polarised): 1.9 min on 16 vCPUs (Intel Xeon).", "Together these used 2.1 vCPU-hours."]}}